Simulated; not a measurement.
{"material": "amorphous SiO₂/largely crystalline HfO₂ with an oxide layer of 50% Sn and 50% Sr", "family": "dipole layers between amorphous silica and largely crystalline hafnia", "design": {"dopant": "Sr", "codopant": "Sn", "share": 50}, "added_cations_1e14_per_cm2": {"Sn": 3.63, "Sr": 3.63}, "method": "Learned potentials made this structure. NEP89 quenched the two films, and PET-MAD relaxed them, and then, with every mass set to 25 u, melted the middle of the stack at 5000 K, held it at 3200 K for 4.5 ps, cooled it to 1400 K in 9 ps and then to 100 K, and relaxed it. r²SCAN at 500 eV (PAW, Γ point, dipole correction) then relaxed it for up to 12 steps, towards 0.12 eV/Å. Atoms tagged 0 stayed where the potentials put them, and those tagged 2 moved as one body. The undoped stacks' and crystalline oxides' values were calculated beforehand in the DFT code, with the same PAW files. A threshold shift is the vacuum step of a blank, which is the same stack with a layer of HfO₂, less this stack's.", "check_against_measurements": "This method missed its check: for six elements, differences between mean shifts were 0.32 V off, where 0.25 was allowed and predicting no change gives 0.44. That supports a large change's direction, and not its size. The other quantities are unchecked. No measured shift was compared for Sn. Measured with Sr alone, in other stacks: the most negative of five caps of unknown dose (Kirsch et al., Applied Physics Letters, 2008), whose shifts were 0.25 to 0.6 V in size (Sivasubramani et al., VLSI Symposium 2007).", "limits": "There is no silicon channel, gate metal or fixed charge, and the layer was put at the interface by hand. The potentials have no explicit long-range electrostatics. PET-MAD's energies favour large dipoles more than r²SCAN's do, so it probably exaggerates differences between layers. The slab's free faces can set its gap. The melt's height is fixed by an assumed volume for each oxide, which the added thickness mostly repeats.", "note": "This is one small glass. Its step scatters from glass to glass by 0.6 to 1.2 V, depending on the layer, so only the mean of many is a prediction. A state's shares are as the DFT code divides it among the atoms, and another division would give other shares.", "zero_of_the_shifts": "The blank only adds HfO₂ to HfO₂, which should shift nothing, yet its vacuum step lies 0.26 ± 0.05 V from that of the stack with no layer, for an unknown cause. So the zero of these shifts is unsure by about that much, and those from the blank were mostly more negative than the measured ones.", "threshold_shift_of_all_cells_V": {"mean": -0.624, "standard_error": 0.077, "cells": 123, "mean_from_the_stack_with_no_layer": -0.378}, "r2SCAN": {"vacuum_step_hafnia_less_silica_eV": -1.302, "slab_gap_eV": 3.15, "highest_filled_state_shares": {"Si": 0.02, "O": 0.95, "Hf": 0.01, "Sn": 0.0, "Sr": 0.02}, "lowest_empty_state_shares": {"Si": 0.02, "O": 0.57, "Hf": 0.09, "Sn": 0.29, "Sr": 0.02}, "threshold_shift_V": -0.72, "largest_force_left_eV_per_angstrom": 0.097, "dopants": {"Sn": {"effective_coordination_number": 5.06, "oxygen_bond_angstrom": 2.019, "share_of_its_oxygens_on_Si": 0.21, "share_of_its_oxygens_on_Hf": 0.74}, "Sr": {"effective_coordination_number": 5.26, "oxygen_bond_angstrom": 2.511, "share_of_its_oxygens_on_Si": 0.68, "share_of_its_oxygens_on_Hf": 0.37}}, "Si_O_Si_bridges": 41, "oxygens_on_one_Si": 14, "O_O_bonds": 0}, "structure_from_the_learned_potentials": {"cell_angstrom": [10.5, 10.5, 29.0], "elements": "Si O Si O Si O Si Si O O O Si O Si O O O Si O O O O Si O Si O O O O Si O O O O O O Si Si Si Si Si O O O O O Si O O O O O O O O O Si O O O Si Si O O O Si O Si O O Si Si O O Hf Hf O O Hf O Hf O O O O Hf Hf O Hf O Hf O O Hf O O O O O Hf O Hf O O O O Hf O O O O Hf O O Hf O O Hf Hf O O Hf O Hf Hf O Hf O O O Hf O O O Hf O O O O O O Hf Hf O Sn O Sr Sn O O Sr O Sr O Sr O Sn O Sn O O O O O", "tags": "01010000111111011111110110011001001011101000011110000010000101001101001012122112212112211222111221112121111122121111221112221212122122122212122211111111111111111111", "positions_angstrom": [[3.743, 9.258, 7.189], [3.141, 4.263, 9.722], [0.996, 9.025, 6.348], [1.688, 3.727, 11.84], [5.669, 6.847, 7.355], [3.729, 0.395, 7.403], [1.188, 6.043, 6.028], [9.689, 3.949, 5.797], [8.767, 10.132, 9.927], [3.099, 7.734, 12.91], [5.772, 5.136, 15.859], [8.736, 1.075, 9.252], [1.459, 8.402, 10.648], [1.835, 4.689, 10.593], [6.398, 7.084, 8.78], [3.925, 10.005, 18.184], [0.488, 7.37, 12.991], [6.336, 4.29, 14.572], [0.412, 4.665, 9.8], [9.033, 2.142, 10.43], [5.908, 0.437, 16.571], [10.083, 2.706, 12.907], [3.985, 4.706, 6.15], [7.772, 1.496, 12.802], [1.19, 2.52, 12.784], [5.349, 4.508, 5.224], [6.988, 3.467, 7.058], [8.071, 3.972, 11.876], [3.704, 10.036, 11.528], [10.188, 5.199, 8.463], [9.614, 4.097, 7.424], [1.544, 1.122, 12.062], [8.946, 6.193, 8.747], [3.477, 3.138, 6.388], [2.203, 6.129, 11.183], [4.702, 2.614, 8.47], [5.704, 9.632, 15.624], [8.18, 9.328, 11.23], [4.283, 3.128, 9.936], [4.295, 1.884, 7.085], [6.588, 4.549, 11.682], [2.595, 9.152, 6.04], [4.532, 5.652, 7.4], [8.241, 4.316, 5.092], [0.747, 9.041, 7.958], [3.654, 1.93, 10.794], [1.743, 7.458, 12.0], [8.33, 7.792, 10.646], [9.209, 9.464, 12.456], [8.18, 1.117, 6.053], [0.695, 7.567, 5.681], [9.844, 1.242, 8.063], [0.072, 10.287, 5.86], [0.232, 5.026, 5.211], [1.924, 0.214, 9.635], [2.716, 5.594, 5.625], [6.854, 4.629, 5.906], [5.634, 1.477, 6.273], [7.288, 1.22, 8.464], [5.559, 3.558, 10.863], [9.772, 1.103, 6.411], [8.713, 2.466, 12.017], [5.046, 8.304, 6.853], [3.22, 8.6, 8.582], [6.808, 5.804, 10.707], [7.716, 6.692, 9.691], [6.85, 6.189, 6.416], [1.763, 9.151, 9.243], [0.929, 5.877, 7.639], [10.278, 2.436, 5.613], [2.689, 0.623, 11.022], [7.044, 1.832, 6.968], [2.18, 7.656, 16.126], [2.914, 3.016, 21.896], [5.399, 1.168, 18.459], [1.666, 6.508, 23.482], [5.769, 4.763, 23.906], [7.155, 9.034, 15.333], [2.83, 9.88, 19.785], [0.519, 4.759, 23.908], [1.666, 3.01, 23.482], [4.096, 1.167, 20.287], [8.164, 3.01, 21.896], [8.502, 0.297, 17.941], [9.152, 2.988, 18.094], [9.578, 8.258, 22.378], [6.916, 3.011, 23.483], [1.557, 5.857, 18.563], [2.797, 2.745, 19.801], [0.521, 8.259, 23.902], [4.328, 8.262, 22.378], [5.443, 10.012, 22.092], [3.731, 4.608, 20.188], [4.996, 4.505, 17.518], [0.074, 9.482, 17.762], [0.521, 1.261, 23.905], [8.163, 6.514, 21.896], [9.423, 1.196, 20.244], [1.833, 8.202, 19.293], [8.673, 9.176, 16.654], [2.962, 4.764, 23.854], [8.22, 6.6, 19.568], [0.192, 6.507, 22.092], [4.487, 6.426, 18.316], [4.217, 8.185, 20.243], [4.826, 8.411, 16.293], [8.006, 10.225, 19.847], [7.287, 7.815, 18.136], [0.194, 3.011, 22.092], [2.912, 10.01, 21.894], [0.969, 1.605, 16.716], [9.578, 4.759, 22.379], [9.602, 6.487, 18.064], [6.852, 5.086, 19.342], [10.473, 1.183, 18.355], [6.152, 9.824, 19.247], [8.213, 1.264, 23.854], [1.665, 10.009, 23.479], [10.302, 9.195, 14.061], [0.364, 4.534, 16.288], [4.708, 9.869, 14.338], [9.579, 1.261, 22.378], [5.77, 1.261, 23.908], [6.914, 6.512, 23.481], [7.752, 3.267, 19.537], [2.963, 8.261, 23.853], [3.03, 6.477, 19.743], [2.962, 1.262, 23.847], [8.996, 8.382, 20.254], [8.21, 4.762, 23.851], [4.328, 4.762, 22.379], [9.356, 4.808, 20.128], [8.214, 8.261, 23.854], [8.162, 10.012, 21.897], [0.838, 7.665, 17.532], [5.442, 3.011, 22.094], [2.913, 6.511, 21.896], [5.771, 8.264, 23.905], [6.407, 2.968, 17.887], [0.19, 10.01, 22.092], [7.942, 4.288, 14.774], [4.33, 1.261, 22.376], [6.916, 10.011, 23.483], [5.442, 6.513, 22.091], [5.276, 8.297, 18.28], [6.632, 9.578, 11.524], [4.888, 8.074, 11.11], [10.44, 4.622, 18.278], [1.616, 9.83, 14.247], [9.891, 7.854, 15.646], [5.461, 1.07, 12.674], [1.929, 2.753, 14.171], [7.918, 1.978, 15.584], [3.946, 2.635, 18.201], [9.792, 5.58, 14.383], [1.581, 0.876, 19.594], [3.11, 8.671, 14.734], [6.819, 1.53, 19.942], [1.856, 3.2, 16.072], [5.792, 2.784, 14.512], [3.328, 4.358, 16.456], [9.368, 10.446, 15.311], [5.975, 5.046, 13.092], [1.081, 3.153, 18.928]]}, "structure_after_r2SCAN": {"cell_angstrom": [10.5, 10.5, 29.0], "elements": "Si O Si O Si O Si Si O O O Si O Si O O O Si O O O O Si O Si O O O O Si O O O O O O Si Si Si Si Si O O O O O Si O O O O O O O O O Si O O O Si Si O O O Si O Si O O Si Si O O Hf Hf O O Hf O Hf O O O O Hf Hf O Hf O Hf O O Hf O O O O O Hf O Hf O O O O Hf O O O O Hf O O Hf O O Hf Hf O O Hf O Hf Hf O Hf O O O Hf O O O Hf O O O O O O Hf Hf O Sn O Sr Sn O O Sr O Sr O Sr O Sn O Sn O O O O O", "tags": "01010000111111011111110110011001001011101000011110000010000101001101001012122112212112211222111221112121111122121111221112221212122122122212122211111111111111111111", "positions_angstrom": [[3.743, 9.258, 7.189], [3.061, 4.094, 9.733], [0.996, 9.025, 6.348], [1.578, 3.698, 11.898], [5.669, 6.847, 7.355], [3.729, 0.395, 7.403], [1.188, 6.043, 6.028], [9.689, 3.949, 5.797], [8.711, 9.93, 9.696], [2.899, 7.478, 12.79], [5.549, 4.896, 15.777], [8.726, 0.954, 9.209], [1.338, 8.371, 10.577], [1.747, 4.549, 10.561], [6.398, 7.084, 8.78], [3.508, 9.47, 17.721], [0.29, 7.158, 12.756], [6.198, 4.11, 14.502], [0.331, 4.505, 9.762], [9.004, 1.89, 10.496], [5.705, -0.162, 16.199], [10.039, 2.563, 12.925], [3.985, 4.706, 6.15], [7.679, 1.397, 12.86], [1.148, 2.373, 12.739], [5.349, 4.508, 5.224], [6.988, 3.467, 7.058], [8.067, 3.82, 11.873], [3.592, 9.89, 11.442], [10.188, 5.199, 8.463], [9.614, 4.097, 7.424], [1.437, 1.032, 11.914], [8.946, 6.193, 8.747], [3.477, 3.138, 6.388], [2.069, 6.052, 10.943], [4.702, 2.614, 8.47], [5.515, 9.08, 15.192], [8.153, 9.285, 11.098], [4.25, 3.024, 9.948], [4.295, 1.884, 7.085], [6.583, 4.408, 11.642], [2.595, 9.152, 6.04], [4.532, 5.652, 7.4], [8.241, 4.316, 5.092], [0.747, 9.041, 7.958], [3.639, 1.809, 10.79], [1.585, 7.316, 11.818], [8.182, 7.673, 10.751], [9.26, 9.525, 12.233], [8.18, 1.117, 6.053], [0.695, 7.567, 5.681], [9.844, 1.242, 8.063], [0.072, 10.287, 5.86], [0.232, 5.026, 5.211], [1.897, 0.195, 9.545], [2.716, 5.594, 5.625], [6.854, 4.629, 5.906], [5.634, 1.477, 6.273], [7.288, 1.22, 8.464], [5.526, 3.412, 10.886], [9.772, 1.103, 6.411], [8.665, 2.29, 12.045], [5.046, 8.304, 6.853], [3.22, 8.6, 8.582], [6.827, 5.585, 10.585], [7.68, 6.619, 9.677], [6.85, 6.189, 6.416], [1.765, 9.122, 9.213], [0.929, 5.877, 7.639], [10.278, 2.436, 5.613], [2.632, 0.526, 10.95], [7.044, 1.832, 6.968], [1.878, 7.25, 15.896], [2.455, 2.465, 21.482], [4.996, 0.621, 18.047], [1.207, 5.957, 23.069], [5.31, 4.212, 23.493], [6.899, 8.372, 14.865], [2.421, 9.357, 19.374], [0.06, 4.208, 23.495], [1.207, 2.46, 23.069], [3.692, 0.632, 19.858], [7.705, 2.459, 21.483], [8.104, -0.247, 17.587], [8.74, 2.445, 17.708], [9.118, 7.707, 21.965], [6.457, 2.46, 23.069], [1.066, 5.374, 18.262], [2.39, 2.204, 19.381], [0.062, 7.708, 23.489], [3.869, 7.712, 21.964], [4.984, 9.461, 21.679], [3.343, 4.056, 19.721], [4.693, 4.055, 17.293], [-0.311, 8.982, 17.469], [0.062, 0.71, 23.492], [7.704, 5.963, 21.482], [8.982, 0.676, 19.841], [1.424, 7.691, 18.934], [8.299, 8.636, 16.307], [2.503, 4.213, 23.441], [7.768, 6.063, 19.148], [-0.267, 5.956, 21.679], [4.097, 5.976, 17.999], [3.778, 7.686, 19.863], [4.54, 7.913, 15.863], [7.579, 9.667, 19.449], [6.867, 7.345, 17.754], [-0.265, 2.46, 21.679], [2.453, 9.459, 21.481], [0.612, 1.137, 16.376], [9.12, 4.208, 21.966], [9.133, 5.956, 17.653], [6.402, 4.527, 18.947], [10.075, 0.617, 17.96], [5.7, 9.3, 18.884], [7.754, 0.713, 23.44], [1.206, 9.458, 23.066], [10.137, 8.905, 13.862], [0.103, 4.026, 15.967], [4.544, 9.412, 13.934], [9.12, 0.71, 21.965], [5.311, 0.71, 23.494], [6.455, 5.961, 23.068], [7.349, 2.691, 19.175], [2.504, 7.71, 23.439], [2.597, 5.955, 19.359], [2.503, 0.712, 23.434], [8.563, 7.818, 19.851], [7.751, 4.211, 23.437], [3.869, 4.211, 21.966], [8.907, 4.268, 19.721], [7.754, 7.71, 23.441], [7.703, 9.461, 21.484], [0.434, 7.152, 17.178], [4.983, 2.46, 21.68], [2.454, 5.96, 21.482], [5.312, 7.713, 23.492], [5.995, 2.409, 17.552], [-0.269, 9.459, 21.679], [7.783, 4.034, 14.766], [3.871, 0.71, 21.963], [6.457, 9.46, 23.07], [4.983, 5.962, 21.678], [4.857, 7.805, 17.884], [6.635, 9.642, 11.427], [4.96, 8.007, 11.435], [9.994, 4.106, 17.881], [1.426, 9.58, 14.155], [9.639, 7.423, 15.344], [5.343, 0.957, 12.603], [1.972, 2.411, 14.086], [7.69, 1.648, 15.406], [3.46, 2.014, 17.694], [9.663, 5.135, 14.021], [1.175, 0.363, 19.212], [2.864, 8.344, 14.599], [6.394, 0.966, 19.56], [1.666, 2.732, 15.993], [5.576, 2.637, 14.374], [2.986, 4.088, 16.325], [8.997, 9.995, 15.08], [5.966, 4.956, 13.033], [0.696, 2.678, 18.534]]}, "run_times": ["melt and quench of 2 cells with the learned potential PET-MAD, 64 runs (164 atoms): 2,154 to 6,388 s each on 4 vCPUs (AMD EPYC, Intel Xeon).", "r²SCAN relaxation, 127 runs (164 atoms): 113 to 1,072 s each on 16 vCPUs (AMD EPYC, Intel Xeon).", "HSE06 single point, 3 runs (164 atoms): 432 to 1,224 s each on 16 vCPUs (AMD EPYC, Intel Xeon)."]}